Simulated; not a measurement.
{"step": "Al(CH3CH(CH2)CH3)F2* → Al(CH3CH(CH2)CH3)F* + F*", "abbreviations": {"CH3CH(CH2)CH3": "isobutyl, C4H9"}, "face": "D0₂₃-ZrAl₃(110)", "about": "Part of a network of reactions for the thermal atomic layer deposition of ZrAl3 on itself. The slab was cut from the crystal at rev-vdW-DF2's lattice (a = 4.007, c = 17.296 Å), and is 8.6 Å thick, with its lowest 57% of atoms held and Al outermost. In rev-vdW-DF2 it had the lowest surface energy of 26 endings of 5 low-index faces that aren't polar, each in its smallest cell, at chemical potentials midway between those of the film's equilibria with its two neighbouring solids. In rev-vdW-DF2's tests of this slab with Cl, CO and an adatom, a finer k-mesh than the energies' moved an energy of adsorption by up to 0.03 eV (1.9%), a wider cell (where the site was the same) by 0.01 eV (0.7%), and more held layers by 0.05 eV (3.6%), where the percentages are of those energies' mean size. The film is taken to be this form of the crystal, though it may grow in another, or be amorphous.", "method": "Plane-wave PAW DFT in our DFT code. rev-vdW-DF2 made the structures and vibrations, from starts that learned potentials proposed, and r²SCAN+rVV10, optB88-vdW and RPBE are single points on those structures. optB88-vdW is close kin to rev-vdW-DF2, so their agreement shows little, and RPBE has no dispersion, so it binds large fragments too weakly. A star marks what is adsorbed. Each fragment is alone in its cell on a clean face, where a film that grows is crowded and rough. Energies are electronic, with no zero-point energy unless they say so. The slab is Al66Zr18, with its lowest 48 atoms held, in a cell of 1.47 nm² by 27.5 Å, with a dipole correction. Its k-mesh is 2×2 shifted for structures and 3×3 shifted for energies, which are extrapolated from a Gaussian smearing of 0.2 eV. Each energy had a search for lower electronic states. rev-vdW-DF2's also tested for a magnet, and the other methods have spin only where it found one. Wavenumbers are with the slab held still, so by the reduced mass the stretch of a bond to one of its atoms is too low, by up to about half where that atom is much the lighter. Reactants and products are each at their lowest found, and apart, from runs that aren't among those timed here. Free molecules and solids were relaxed in rev-vdW-DF2 too, in cells and meshes of their own, and each method has one cutoff for them and the slab. Atoms count as bonded within 1.22 times the sum of their covalent radii plus 0.1 Å, and hollows of different stacking aren't told apart.", "search": "The learned potential PET-MAD began 18 scans and 40 guesses with the bonds half made, and refined the lowest, which it also tried at 24 other places. Another learned potential climbed from 32 copies of the lowest tops. DFT tried 3 of the lowest paths, and a lower one may exist. Moves between sites and conformers are taken to be faster than the step. One calculator jumped between all these structures, which is the likely cause of any warning on its trajectory's energy.", "known_errors": ["Against 15 barriers of small molecules on Ru, Rh, Ir and NiAl, derived from measurements (three are those of functionals that match molecular beams, one of them RPBE), the mean absolute error was 0.41 eV (46% of the mean size) in rev-vdW-DF2, 0.50 (55%) in r²SCAN+rVV10, 0.35 (39%) in optB88-vdW and 0.16 (18%) in RPBE. On average rev-vdW-DF2 put the 7 from the gas 0.56 eV (77%) too low, the 5 splittings on the surface 0.29 eV (31%) too low and the 3 recombinations 0.28 eV (22%) too high. In rev-vdW-DF2, 29 differences between them of over 0.2 eV (0.87 on average) were 58% off, and 86% had the right sign. So rev-vdW-DF2 missed our pass mark (0.2 eV and 25%, with differences under 50% off and 85% right in sign). RPBE met it. Trends between faces are barely tested. No measured case had a halogen, a precursor or a large ligand, or was on Mo or a silicide.", "In all 26 whole reactions that were checked against tabulated enthalpies (of metal halides, carbonyls and RuO₄), all four methods put the way from the gaseous precursor to the film too far uphill, by a mean 1.6 to 1.9 eV a molecule (47% to 57% of the mean size). Their spread doesn't show this error, and how it's shared among the steps is unknown.", "A random 162 steps were searched again on PET-MAD alone, about three times as hard and from another seed. In rev-vdW-DF2 its top was over 0.1 eV lower (about 14% of a typical barrier) in 24, and that much higher in 11. Only 10 of the lower ones were converged saddles that lead to the products, and those were at most 0.5 eV lower.", "As a test of the program alone, VASP made r²SCAN+rVV10 single points on the same structures for 1099 steps of smaller fragments without spin. Its barriers differed from our DFT code's by a mean 0.004 eV (0.6% of their mean size), and by at most 0.03."], "outcome": "The top is a saddle that was converged on DFT's forces, with a negative curvature along its mode. DFT relaxations from its two sides gave the structures before and after it. Those could stop at 0.05 eV/Å, so either may be a shelf and no true minimum.", "top_above_the_reactants_eV": {"rev-vdW-DF2": 0.46, "r²SCAN+rVV10": 0.56, "optB88-vdW": 0.47, "RPBE": 0.42, "range": "0.14 eV, 29% of their mean size (0.10 eV without RPBE)"}, "top_above_the_free_molecule_eV": {"rev-vdW-DF2": -1.69, "r²SCAN+rVV10": -1.85, "optB88-vdW": -1.73, "RPBE": -0.84, "range": "1.01 eV, 66% of their mean size (0.16 eV without RPBE)", "signs": "agree"}, "reaction_energy_eV": {"rev-vdW-DF2": 0.25, "r²SCAN+rVV10": 0.3, "optB88-vdW": 0.27, "RPBE": 0.24, "range": "0.06 eV, 23% of their mean size (0.05 eV without RPBE)", "signs": "agree"}, "rates": {"about": "By transition-state theory, at kT/h over the highest in free energy of the top and the two sides, with no tunnelling, diffusion or count of equivalent paths. Where two fragments meet, a constant is per site, and is to be multiplied by both coverages. The adsorbate's atoms vibrate harmonically on a rigid slab, with imaginary modes and those under 50 cm⁻¹ raised to that, which understates the entropy of what is loosely bound.", "°C": [200, 300, 400], "forward": {"rev-vdW-DF2_zero_point_change_to_the_top_eV": -0.01, "rev-vdW-DF2_prefactor_over_the_top_at_300_°C_per_s": "9.7e+12", "log10_rate_constant_per_s": {"rev-vdW-DF2": [8.1, 9.0, 9.6], "r²SCAN+rVV10": [7.1, 8.1, 8.9], "optB88-vdW": [8.1, 9.0, 9.6], "RPBE": [8.5, 9.4, 9.9], "range": [1.4, 1.3, 1.0], "range_without_RPBE": [1.0, 0.9, 0.7]}}, "backward": {"rev-vdW-DF2_zero_point_change_to_the_top_eV": -0.01, "rev-vdW-DF2_prefactor_over_the_top_at_300_°C_per_s": "5.9e+12", "log10_rate_constant_per_s": {"rev-vdW-DF2": [10.5, 10.9, 11.2], "r²SCAN+rVV10": [10.0, 10.5, 10.9], "optB88-vdW": [10.8, 11.1, 11.4], "RPBE": [10.9, 11.2, 11.4], "range": [0.9, 0.7, 0.5], "range_without_RPBE": [0.8, 0.6, 0.5]}}, "from_the_gas": {"about": "Of an ideal gas that is trapped at every collision, and then either leaves or takes this step, on 15 sites a nm².", "collisions_per_site_and_s_at_10_Pa": [7300.0, 6600.0, 6100.0], "log10_chance_per_collision": {"rev-vdW-DF2": [0.0, 0.0, 0.0], "r²SCAN+rVV10": [0.0, 0.0, 0.0], "optB88-vdW": [0.0, 0.0, 0.0], "RPBE": [0.0, 0.0, 0.0], "range": [0.0, 0.0, 0.0], "range_without_RPBE": [0.0, 0.0, 0.0]}}}, "in_rev-vdW-DF2": {"apart": {"Al(CH3CH(CH2)CH3)F2*": "Al to 2 Al and 1 Zr; F to 1 Al (×2)", "Al(CH3CH(CH2)CH3)F*": "Al to 4 Al and 1 Zr; F to 1 Al", "F*": "F to 2 Al"}, "along_the_path": {"before": {"eV_against_the_top_on_the_structures_mesh": -0.39, "parting_Al1–F15_Å": 1.88, "bonded": "Al to 3 Al and 1 Zr; F to 1 Al (×2)"}, "top": {"eV_against_the_top_on_the_structures_mesh": 0.0, "parting_Al1–F15_Å": 3.23, "bonded": "Al to 3 Al and 1 Zr; F to 1 Al (×2)"}, "after": {"eV_against_the_top_on_the_structures_mesh": -0.21, "parting_Al1–F15_Å": 3.72, "bonded": "Al to 3 Al and 1 Zr; F to 2 Al; F to 1 Al"}}, "at_the_top": {"bonds_to_the_slab_Å": {"Al1–Zr(s)": [2.81], "Al1–Al(s)": [2.85, 2.91, 3.03], "F15–Al(s)": [1.74], "F16–Al(s)": [1.87]}, "own_bonds_Å": {"Al1–C2": 1.98, "C2–C5": 1.54, "C5–C7": 1.53, "C5–C11": 1.53, "Al1–F16": 1.88}, "bader_charge_e": -1.45, "bader_charges_e": {"Al1": 1.16, "C2": -0.67, "C5": 0.09, "C7": 0.01, "C11": 0.02, "F15": -0.92, "F16": -0.97}, "work_function_eV": {"clean": 4.21, "with_it": 4.28}, "d_band_centre_of_the_bonded_atoms_when_clean_eV": 1.24, "largest_move_of_a_slab_atom_Å": 0.18, "wavenumbers_cm-1": "83i 28 45 65 78 99 110 126 161 184 213 248 272 329 356 363 422 479 498 586 662 788 893 939 945 996 1005 1152 1158 1180 1286 1312 1343 1360 1386 1420 1432 1435 1448 2867 2881 2896 2902 2942 2963 2970 2995 3006", "structure_Å": "Al1 0.00 0.00 1.31; C2 0.07 0.71 3.16; H3 -0.53 1.64 3.21; H4 -0.49 -0.05 3.74; C5 1.45 0.94 3.79; H6 1.30 1.16 4.87; C7 2.15 2.15 3.17; H8 1.54 3.06 3.27; H9 2.32 1.99 2.09; H10 3.13 2.34 3.64; C11 2.34 -0.30 3.70; H12 2.59 -0.53 2.65; H13 1.84 -1.19 4.13; H14 3.29 -0.15 4.23; F15 -3.21 0.09 1.61; F16 0.08 -1.86 1.59; Zr(s) -0.25 0.28 -1.47; Al(s) -2.67 0.80 0.12; Al(s) 2.38 -0.25 -0.34; Al(s) 0.29 -2.42 -0.17"}}, "notes": ["No barrier was sought between the gas and its adsorbed state."], "run_times": ["a search for a fragment's poses with the learned potential PET-MAD (100 atoms): 997 s on 16 vCPUs (Intel Xeon).", "a search for a step's saddles with the learned potential PET-MAD (100 atoms): 1,296 s on 16 vCPUs (Intel Xeon).", "rev-vdW-DF2 search for a saddle and its ends in our DFT code, with the learned potential PET-MAD choosing the steps (100 atoms): 1,107 s on 16 vCPUs (Intel Xeon).", "rev-vdW-DF2 relaxation of a slab in our DFT code (84 atoms): 34 s on 16 vCPUs (Intel Xeon).", "rev-vdW-DF2 single point on a slab in our DFT code, with a search for lower electronic states, 3 runs (84 to 100 atoms): 20 to 343 s each on 16 vCPUs (AMD EPYC).", "r²SCAN+rVV10 single point on a slab in our DFT code, with a search for lower electronic states, 2 runs (84 to 100 atoms): 112 to 243 s each on 16 vCPUs (AMD EPYC, Intel Xeon).", "optB88-vdW single point on a slab in our DFT code, with a search for lower electronic states, 2 runs (84 to 100 atoms): 71 to 121 s each on 16 vCPUs (AMD EPYC, Intel Xeon).", "RPBE single point on a slab in our DFT code, with a search for lower electronic states, 2 runs (84 to 100 atoms): 30 to 40 s each on 16 vCPUs (AMD EPYC).", "searches for saddles and their ends with a learned potential, and not DFT (100 atoms): 19 s on one shared H100.", "rev-vdW-DF2 force constants of an adsorbate by finite differences in our DFT code, 3 runs (100 atoms): 482 to 1,012 s each on 16 vCPUs (AMD EPYC, Intel Xeon)."]}